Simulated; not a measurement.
{"film": "hydrogenated amorphous silicon carbide (SiC:H) with 42% H", "gas": "NH₃", "bond": "Si–Si", "reaction": "Si–Si + NH₃ → Si–NH₂ + H–Si", "method": "Plane-wave PAW DFT in VASP 6.6.1, at Γ, in fixed periodic cells with one molecule and no spin. The learned potential PET-MAD, with D3(BJ), proposed paths from each bond's roomiest sides, chose the bonds that DFT repeats, and chose the optimiser's steps. r²SCAN+rVV10 converged every minimum and saddle on its own forces at 400 eV, and relaxed down both sides of each saddle. Vibrations, and the energies that an outcome or a doubt quotes, are also at those settings. The other energies are single points at those structures, at 600 eV and with harder PAW datasets for most non-metals, in r²SCAN+rVV10, r²SCAN, rev-vdW-DF2 and PBE0-D3(BJ), of which the last three may prefer other structures. The top and the products were also tried as a triplet and with opposed spins, in r²SCAN+rVV10.", "cells": "The film is modelled by 5 periodic cells, with no surface, which were chosen from 12 for a low energy and a wide gap. Each was built from chosen groups, with no dangling bond, by Wooten, Winer and Weaire's bond switching on our own rough springs, at a chosen 1.95 g/cm³, so its chemistry is assumed, and a deposited film has more defects. The learned potential PET-MAD-S 1.6 then relaxed each, with or without a brief anneal, and kept whichever of 70 or more local disturbances lowered it, and r²SCAN+rVV10 relaxed it to zero stress. This record uses 5 of them, with their atoms relaxed again in VASP.", "atoms_in_a_cell": {"Si": 40, "C": 44, "H": 60}, "check_against_measurements": "These reactions missed our check against the literature, which is thin, and covers only H₂O and H₂ at Si–O, Ge–O, Si–Si and Si–N. With zero-point energies, r²SCAN+rVV10's lowest energies of reaction were 0.5 to 1.6 eV under four measured enthalpies, in silica, a sodium silicate and amorphous silicon, with one sign right. That mean error of 1.1 eV, or 530% of their size, misses both our first mark of 35% and the looser 0.3 eV that replaced it. Looking afterwards, we found each measured value between our lowest and typical ones, so these quickly made cells' most strained bonds are probably weaker than those that such measurements see. Only two of three measured orders were right, as H₂ came out harder to free from silicon than from its nitride. Two barriers met their mark of 25% on average, which says little: H₂'s release from silicon was 36% too high, and SiO₂'s typical barrier for H₂O matched a value that a model only extrapolates from the growth of cracks.", "known_errors": "In 14 such reactions of small molecules, all four functionals put the top too low against CCSD(T), by 0.16 to 0.23 eV on average (12 to 18%). So their agreement doesn't bound the error, and a rate may be 10³ to 10⁴ times too high at 25 °C, though tunnelling would raise the true one. Their energies of reaction were 0.03 to 0.05 eV off (4 to 8%). At 26 bonds in films, none of them a sulphide or selenide, our second DFT code agreed in r²SCAN+rVV10 to about 0.01 eV (1 to 2%). So did a 2×2×2 mesh, but for In₂O₃ and silicon's Si–Si, where it was 0.05 to 0.08 eV higher (3 to 13%). The search can miss the molecule's lowest pose near a bond, which leaves a barrier too low. The rest is by the learned potential. In a cell twice as wide, tops moved by 0.05 eV on average (3%) and products by 0.08 eV (13%), mostly down. The choice of random bonds leaves a typical value unsure by about 0.2 eV (11% of a top, and 27% of an energy of reaction), and a lowest value depends on these cells' few most strained bonds. In eight cases of silicon's compounds with no metal, a search with twice the effort moved no lowest or median top or energy of reaction by over 0.07 eV (7% of their mean size).", "definitions": "The molecule H–Y splits across one of the film's bonds M–X, to give M–Y and X–H. Here M is Si, X is Si, and Y is the molecule's N. Energies over the free gas include the strain of making room in a cell of fixed volume, which a surface would spare, and which can outweigh the bonds' own energies in a dense film or for a large molecule. The molecule reacts alone, inside the film. A second molecule, a surface, a charge or a radical can lower the barrier greatly. Other reactions, as where H goes to an atom that isn't bonded to M, weren't searched, and may be easier or end lower. These products too may lie lower once they have moved further apart. The top is the path's highest saddle, and the barrier counts from the lowest minimum found before it, which is usually the intact molecule near the bond or bound to M. Its way through the film to that minimum isn't included, and may be the slower step. The potential also proposed other forms of the molecule and of the products near the path's two ends, and the ways between those and the path weren't followed. The energy of reaction is that of the products' lowest form found. Where the film relaxed lower once the gas was taken away, energies count from that. Rates are for one bond, by harmonic transition-state theory, with no tunnelling or back reaction. Only the molecule, M, X and X's own H vibrate, none more softly than 60 cm⁻¹. A prefactor goes with the barrier as given, and so holds the zero-point term. The rate at 1 bar is the rate once there times the chance that a molecule is there, in equilibrium with an ideal gas, and free energies have each gas at 1 bar. The film needn't last at these temperatures.", "search": "The cells have 40 such bonds, counting each from both ends. The potential searched 40 at random. At the random ones it found a saddle at 15, products that didn't last at 14, other bonds reacting too or instead at 8 and no path at 3. Those counts aren't DFT's.", "summary_eV": {"the lowest top over the free gas": {"r²SCAN+rVV10": 1.43, "r²SCAN": 1.69, "rev-vdW-DF2": 1.38, "PBE0-D3(BJ)": 1.47}, "the barrier at the bond with the lowest top": {"r²SCAN+rVV10": 1.51, "r²SCAN": 1.53, "rev-vdW-DF2": 1.36, "PBE0-D3(BJ)": 1.57}, "the lowest energy of reaction": {"r²SCAN+rVV10": -0.38, "r²SCAN": -0.14, "rev-vdW-DF2": -0.27, "PBE0-D3(BJ)": -0.29}, "a typical top over the free gas": {"r²SCAN+rVV10": 2.85, "r²SCAN": 3.11, "rev-vdW-DF2": 2.84, "PBE0-D3(BJ)": 2.87, "note": "It's over 3 bonds. The potential found a path of this reaction's own at only 15 of 40 random bonds. M and X stay bonded at 1 of them."}, "a typical barrier": {"r²SCAN+rVV10": 3.0, "r²SCAN": 3.0, "rev-vdW-DF2": 2.89, "PBE0-D3(BJ)": 3.01, "note": "It's over 3 bonds. The potential found a path of this reaction's own at only 15 of 40 random bonds. M and X stay bonded at 1 of them."}, "a typical energy of reaction": {"r²SCAN+rVV10": 1.17, "r²SCAN": 1.41, "rev-vdW-DF2": 1.3, "PBE0-D3(BJ)": 1.13, "note": "It's over 3 bonds. The potential found a path of this reaction's own at only 15 of 40 random bonds. M and X stay bonded at 1 of them."}}, "methods_agree_on": {"the sign of the lowest energy of reaction": true, "the sign of a typical energy of reaction": true, "the order of the bonds' tops": true, "the order of their energies of reaction": true}, "bonds": [{"cell": 1, "atoms_M_and_X": [6, 17], "chosen_for": "being typical", "outcome": "The path has one saddle. The barrier counts from another minimum of the molecule's, which lies 1.92 eV under the path's start. That minimum was found close by in another search, which may not be among these runs.", "over_the_free_gas_and_the_bare_film_eV": {"before the top": {"r²SCAN+rVV10": -0.27, "r²SCAN": 0.02, "rev-vdW-DF2": -0.19, "PBE0-D3(BJ)": -0.27}, "top": {"r²SCAN+rVV10": 2.76, "r²SCAN": 3.04, "rev-vdW-DF2": 2.76, "PBE0-D3(BJ)": 2.73}, "products": {"r²SCAN+rVV10": 1.49, "r²SCAN": 1.75, "rev-vdW-DF2": 1.6, "PBE0-D3(BJ)": 1.45}}, "barrier_eV": {"r²SCAN+rVV10": 3.03, "r²SCAN": 3.02, "rev-vdW-DF2": 2.94, "PBE0-D3(BJ)": 3.0}, "r²SCAN+rVV10": {"zero-point_energies_to_add_eV": {"before the top": 0.07, "top": -0.06, "products": 0.04}, "top's_imaginary_wavenumber_with_the_rest_of_the_film_held_per_cm": 1309, "bare_film": {"M's_neighbours_Å": "H 1.48, C 1.95, Si 2.33, Si 2.40", "X's_neighbours_Å": "C 1.89, C 1.92, C 1.92, Si 2.33", "angles_at_X_from_M_degrees": [99, 103, 114], "distances_Å": {"M–X": 2.33}, "Bader_charges": {"M": 1.09, "X": 2.09}, "gap_at_Γ_eV": {"r²SCAN+rVV10": 3.16, "PBE0-D3(BJ)": 4.57}}, "before the top": {"distances_Å": {"M–X": 2.33, "M–Y": 4.42, "Y–H": 1.02, "X–H": 5.36}, "Bader_charges": {"M": 1.07, "X": 2.1, "Y": -1.19, "H": 0.39}, "Y's_neighbours_Å": "H 1.02, H 1.02, H 1.02", "gap_at_Γ_eV": {"r²SCAN+rVV10": 3.17, "PBE0-D3(BJ)": 4.58}}, "top": {"distances_Å": {"M–X": 2.64, "M–Y": 1.84, "Y–H": 1.31, "X–H": 1.8}, "Bader_charges": {"M": 1.84, "X": 1.95, "Y": -1.48, "H": 0.07}, "gap_at_Γ_eV": {"r²SCAN+rVV10": 2.64, "PBE0-D3(BJ)": 3.96}}, "products": {"distances_Å": {"M–X": 3.06, "M–Y": 1.73, "Y–H": 2.09, "X–H": 1.47}, "Bader_charges": {"M": 2.1, "X": 2.71, "Y": -1.57, "H": -0.76}, "Y's_neighbours_Å": "H 1.01, H 1.01, Si 1.73", "other_bonds_changed": {"made": {"Si(M)–H(H)": 1}}, "gap_at_Γ_eV": {"r²SCAN+rVV10": 3.02, "PBE0-D3(BJ)": 4.42}}, "atoms_about_M_at_the_top_Å": "Si(M) 0.00 0.00 0.00; H -1.09 -0.30 0.99; N(Y) 1.34 -0.31 1.22; H(H) 1.87 -0.05 0.05; C -0.49 -1.33 -1.34; H 1.46 0.53 1.79; Si -1.42 1.92 -0.14; H 1.44 -1.13 1.82; Si(X) 2.00 0.86 -1.50; H -0.78 -1.39 2.14; H -0.07 1.69 2.07; H 1.75 -2.21 0.20; Si -2.23 -0.60 -1.66; C -1.99 1.31 -1.80; C 1.21 -3.14 0.33; C 1.09 2.39 -2.24; C 2.17 -0.44 -2.90; C 3.54 1.48 -0.56; H 2.30 1.20 3.12; Si 3.13 2.48 1.03; H 3.10 -1.00 -2.85; H 3.93 -2.10 0.14; H 3.76 -1.63 2.01", "rates": {"25 °C": {"log10_prefactor_per_s": 13.9, "log10_rate_once_there_per_s": -37.3, "log10_rate_at_1_bar_per_s": -40.7, "its_range_over_the_methods": [-45.4, -40.3], "free_energy_of_reaction_eV": 1.99}, "400 °C": {"log10_prefactor_per_s": 12.5, "log10_rate_once_there_per_s": -10.2, "log10_rate_at_1_bar_per_s": -15.4, "its_range_over_the_methods": [-17.5, -15.2], "free_energy_of_reaction_eV": 2.6}, "900 °C": {"log10_prefactor_per_s": 12.1, "log10_rate_once_there_per_s": -0.9, "log10_rate_at_1_bar_per_s": -6.5, "its_range_over_the_methods": [-7.7, -6.4], "free_energy_of_reaction_eV": 3.37}}}}, {"cell": 3, "atoms_M_and_X": [13, 40], "chosen_for": "being typical", "outcome": "The path has one saddle. The barrier counts from another minimum of the molecule's, which lies 0.05 eV under the path's start. The products' lowest form is 0.83 eV under the path's own end. M and X stay bonded in the products.", "over_the_free_gas_and_the_bare_film_eV": {"before the top": {"r²SCAN+rVV10": -0.09, "r²SCAN": 0.18, "rev-vdW-DF2": 0.01, "PBE0-D3(BJ)": -0.06}, "top": {"r²SCAN+rVV10": 2.88, "r²SCAN": 3.15, "rev-vdW-DF2": 2.9, "PBE0-D3(BJ)": 2.91}, "products": {"r²SCAN+rVV10": 1.08, "r²SCAN": 1.31, "rev-vdW-DF2": 1.24, "PBE0-D3(BJ)": 0.99}}, "barrier_eV": {"r²SCAN+rVV10": 2.97, "r²SCAN": 2.97, "rev-vdW-DF2": 2.89, "PBE0-D3(BJ)": 2.98}, "r²SCAN+rVV10": {"zero-point_energies_to_add_eV": {"before the top": 0.07, "top": -0.03, "products": 0.05}, "top's_imaginary_wavenumber_with_the_rest_of_the_film_held_per_cm": 1252, "bare_film": {"M's_neighbours_Å": "H 1.49, C 1.92, C 1.95, Si 2.21", "X's_neighbours_Å": "C 1.88, C 1.89, C 2.00, Si 2.21", "angles_at_X_from_M_degrees": [88, 100, 115], "distances_Å": {"M–X": 2.21}, "Bader_charges": {"M": 1.71, "X": 2.24}, "gap_at_Γ_eV": {"r²SCAN+rVV10": 2.92, "PBE0-D3(BJ)": 4.32}}, "before the top": {"distances_Å": {"M–X": 2.21, "M–Y": 4.12, "Y–H": 1.02, "X–H": 4.34}, "Bader_charges": {"M": 1.67, "X": 2.29, "Y": -1.17, "H": 0.39}, "Y's_neighbours_Å": "H 1.02, H 1.02, H 1.02", "gap_at_Γ_eV": {"r²SCAN+rVV10": 2.9, "PBE0-D3(BJ)": 4.3}}, "top": {"distances_Å": {"M–X": 2.44, "M–Y": 1.86, "Y–H": 1.45, "X–H": 1.77}, "Bader_charges": {"M": 2.55, "X": 2.3, "Y": -1.42, "H": -0.39}, "other_bonds_changed": {"made": {"Si(M)–H(H)": 1}}, "gap_at_Γ_eV": {"r²SCAN+rVV10": 2.91, "PBE0-D3(BJ)": 4.31}}, "products": {"distances_Å": {"M–X": 2.71, "M–Y": 1.72, "Y–H": 5.33, "X–H": 1.47}, "Bader_charges": {"M": 2.81, "X": 2.72, "Y": -1.63, "H": -0.74}, "Y's_neighbours_Å": "H 1.01, H 1.01, Si 1.72", "other_bonds_changed": {"made": {"Si(X)–H": 1}}, "gap_at_Γ_eV": {"r²SCAN+rVV10": 2.78, "PBE0-D3(BJ)": 4.18}}, "atoms_about_M_at_the_top_Å": "Si(M) 0.00 0.00 0.00; H 0.60 -1.06 -0.91; H(H) -1.00 0.43 -1.24; N(Y) -1.57 -0.76 -0.65; H -0.32 -1.36 1.38; C 1.87 0.52 0.49; C -1.11 1.14 1.46; H 2.40 0.01 -0.32; Si(X) -0.66 2.14 -0.95; H -1.47 -1.65 -1.11; Si -0.73 -0.35 2.47; H -2.53 -0.59 -0.38; C 0.43 3.14 0.20; H 0.98 1.88 -2.54; H -2.53 -2.01 0.94; H -1.94 -0.34 -2.81; C -2.63 2.18 -0.61; H -0.43 -3.40 -0.70; Si -0.52 3.01 1.78; C 0.05 2.48 -2.66; C -2.31 0.58 -3.25; H -2.18 -3.68 -0.59; Si -3.57 1.41 -2.11; Si -1.02 1.69 -3.92; H -3.98 -0.97 -1.64; Si -2.80 3.98 -0.19", "rates": {"25 °C": {"log10_prefactor_per_s": 13.3, "log10_rate_once_there_per_s": -36.9, "log10_rate_at_1_bar_per_s": -43.4, "its_range_over_the_methods": [-47.8, -43.4], "free_energy_of_reaction_eV": 1.59}, "400 °C": {"log10_prefactor_per_s": 12.2, "log10_rate_once_there_per_s": -10.1, "log10_rate_at_1_bar_per_s": -16.6, "its_range_over_the_methods": [-18.6, -16.6], "free_energy_of_reaction_eV": 2.2}, "900 °C": {"log10_prefactor_per_s": 11.8, "log10_rate_once_there_per_s": -0.9, "log10_rate_at_1_bar_per_s": -7.3, "its_range_over_the_methods": [-8.4, -7.3], "free_energy_of_reaction_eV": 2.97}}}}, {"cell": 4, "atoms_M_and_X": [27, 40], "chosen_for": "a low top", "outcome": "The path has one saddle.", "over_the_free_gas_and_the_bare_film_eV": {"before the top": {"r²SCAN+rVV10": 0.73, "r²SCAN": 1.0, "rev-vdW-DF2": 0.84, "PBE0-D3(BJ)": 0.64}, "top": {"r²SCAN+rVV10": 1.53, "r²SCAN": 1.79, "rev-vdW-DF2": 1.58, "PBE0-D3(BJ)": 1.46}, "products": {"r²SCAN+rVV10": 0.12, "r²SCAN": 0.36, "rev-vdW-DF2": 0.31, "PBE0-D3(BJ)": 0.06}}, "barrier_eV": {"r²SCAN+rVV10": 0.8, "r²SCAN": 0.79, "rev-vdW-DF2": 0.75, "PBE0-D3(BJ)": 0.82}, "r²SCAN+rVV10": {"zero-point_energies_to_add_eV": {"before the top": 0.15, "top": 0.05, "products": 0.04}, "top's_imaginary_wavenumber_with_the_rest_of_the_film_held_per_cm": 212, "bare_film": {"M's_neighbours_Å": "C 1.89, C 1.92, C 1.94, Si 2.47", "X's_neighbours_Å": "C 1.93, C 1.94, C 1.96, Si 2.47", "angles_at_X_from_M_degrees": [101, 110, 119], "distances_Å": {"M–X": 2.47}, "Bader_charges": {"M": 2.02, "X": 1.96}, "gap_at_Γ_eV": {"r²SCAN+rVV10": 3.24, "PBE0-D3(BJ)": 4.67}}, "before the top": {"distances_Å": {"M–X": 2.51, "M–Y": 2.05, "Y–H": 1.02, "X–H": 2.82}, "Bader_charges": {"M": 2.23, "X": 1.83, "Y": -1.32, "H": 0.42}, "Y's_neighbours_Å": "H 1.02, H 1.02, H 1.02, Si 2.05", "gap_at_Γ_eV": {"r²SCAN+rVV10": 3.1, "PBE0-D3(BJ)": 4.54}}, "top": {"distances_Å": {"M–X": 3.28, "M–Y": 1.85, "Y–H": 1.08, "X–H": 2.07}, "Bader_charges": {"M": 2.74, "X": 1.54, "Y": -1.49, "H": 0.42}, "gap_at_Γ_eV": {"r²SCAN+rVV10": 2.1, "PBE0-D3(BJ)": 3.46}}, "products": {"distances_Å": {"M–X": 3.58, "M–Y": 1.71, "Y–H": 2.15, "X–H": 1.47}, "Bader_charges": {"M": 2.83, "X": 2.7, "Y": -1.61, "H": -0.69}, "Y's_neighbours_Å": "H 1.01, H 1.01, Si 1.71", "gap_at_Γ_eV": {"r²SCAN+rVV10": 3.31, "PBE0-D3(BJ)": 4.78}}, "atoms_about_M_at_the_top_Å": "Si(M) 0.00 0.00 0.00; N(Y) -0.30 -0.21 -1.82; C 1.71 0.75 -0.02; C -1.19 1.48 0.05; C -0.38 -1.21 1.46; H(H) 0.33 -1.08 -1.96; H 1.66 1.63 0.63; H -0.81 2.19 -0.70; H -0.09 0.62 -2.37; H -1.24 -0.54 -2.05; H -2.20 1.21 -0.25; H -1.26 2.04 0.98; H 0.74 1.20 2.36; Si -0.26 0.17 2.75; Si(X) 0.61 -2.99 -1.20; Si 0.81 -2.78 1.78; H -2.42 -1.68 -2.03; H 2.13 0.83 -2.83; H -1.23 0.78 -3.71; C 0.37 -4.05 0.43; H 2.88 -0.86 -3.09; H -0.69 -4.29 0.53; C 2.49 -3.43 -1.38; C -0.69 -3.74 -2.56; H -0.02 -1.54 -4.38; H 1.64 -1.90 -4.02; C 0.83 -2.19 -4.68; H 2.74 -4.47 -1.18; H 1.38 -5.03 -2.30", "rates": {"25 °C": {"log10_prefactor_per_s": 14.4, "log10_rate_once_there_per_s": 0.9, "log10_rate_at_1_bar_per_s": -21.7, "its_range_over_the_methods": [-26.2, -20.5], "free_energy_of_reaction_eV": 0.61}, "400 °C": {"log10_prefactor_per_s": 13.6, "log10_rate_once_there_per_s": 7.6, "log10_rate_at_1_bar_per_s": -7.1, "its_range_over_the_methods": [-9.1, -6.6], "free_energy_of_reaction_eV": 1.23}, "900 °C": {"log10_prefactor_per_s": 13.3, "log10_rate_once_there_per_s": 9.9, "log10_rate_at_1_bar_per_s": -1.9, "its_range_over_the_methods": [-3.1, -1.7], "free_energy_of_reaction_eV": 2.0}}}}, {"cell": 5, "atoms_M_and_X": [20, 22], "chosen_for": "a low top", "outcome": "The path has one saddle. The barrier counts from another minimum of the molecule's, which lies 0.06 eV under the path's start. That minimum was found close by in another search, which may not be among these runs.", "over_the_free_gas_and_the_bare_film_eV": {"before the top": {"r²SCAN+rVV10": -0.08, "r²SCAN": 0.16, "rev-vdW-DF2": 0.02, "PBE0-D3(BJ)": -0.1}, "top": {"r²SCAN+rVV10": 1.43, "r²SCAN": 1.69, "rev-vdW-DF2": 1.38, "PBE0-D3(BJ)": 1.47}, "products": {"r²SCAN+rVV10": -0.09, "r²SCAN": 0.15, "rev-vdW-DF2": 0.01, "PBE0-D3(BJ)": 0.02}}, "barrier_eV": {"r²SCAN+rVV10": 1.51, "r²SCAN": 1.53, "rev-vdW-DF2": 1.36, "PBE0-D3(BJ)": 1.57}, "r²SCAN+rVV10": {"zero-point_energies_to_add_eV": {"before the top": 0.07, "top": 0.05, "products": 0.03}, "top's_imaginary_wavenumber_with_the_rest_of_the_film_held_per_cm": 134, "bare_film": {"M's_neighbours_Å": "C 1.86, C 1.88, Si 2.28, Si 2.39", "X's_neighbours_Å": "H 1.49, C 1.83, C 1.91, Si 2.39", "angles_at_X_from_M_degrees": [98, 116, 116], "distances_Å": {"M–X": 2.39}, "Bader_charges": {"M": 1.65, "X": 2.0}, "gap_at_Γ_eV": {"r²SCAN+rVV10": 2.84, "PBE0-D3(BJ)": 4.35}}, "before the top": {"distances_Å": {"M–X": 2.38, "M–Y": 5.43, "Y–H": 1.02, "X–H": 6.0}, "Bader_charges": {"M": 1.54, "X": 2.03, "Y": -1.2, "H": 0.39}, "Y's_neighbours_Å": "H 1.02, H 1.02, H 1.02", "gap_at_Γ_eV": {"r²SCAN+rVV10": 2.81, "PBE0-D3(BJ)": 4.32}}, "top": {"distances_Å": {"M–X": 3.23, "M–Y": 1.88, "Y–H": 1.06, "X–H": 2.21}, "Bader_charges": {"M": 1.86, "X": 1.57, "Y": -1.49, "H": 0.44}, "gap_at_Γ_eV": {"r²SCAN+rVV10": 1.82, "PBE0-D3(BJ)": 3.18}}, "products": {"distances_Å": {"M–X": 3.6, "M–Y": 1.74, "Y–H": 2.37, "X–H": 1.48}, "Bader_charges": {"M": 2.38, "X": 2.72, "Y": -1.57, "H": -0.68}, "Y's_neighbours_Å": "H 1.01, H 1.02, Si 1.74", "gap_at_Γ_eV": {"r²SCAN+rVV10": 2.73, "PBE0-D3(BJ)": 4.25}}, "atoms_about_M_at_the_top_Å": "Si(M) 0.00 0.00 0.00; C 0.60 -0.68 -1.61; N(Y) -0.32 1.77 0.54; C -1.81 -0.53 0.09; Si 1.23 -1.08 1.57; H(H) 0.55 2.23 0.13; H 0.19 -1.71 -1.63; H -0.26 1.84 1.57; H -2.36 -0.01 -0.70; H 0.12 -0.18 -2.46; H -1.94 -1.60 -0.09; H -1.18 2.22 0.22; H -2.31 -0.29 1.04; H -0.19 -2.76 0.27; C 0.15 -2.68 1.31; Si(X) 2.46 1.87 -0.94; H -1.72 2.48 -1.36; Si 2.41 -0.67 -2.20; H 2.17 2.22 1.54; H 0.08 2.05 3.14; H 1.57 1.36 -3.14; H -0.24 3.25 -1.91; C 2.54 1.14 -2.65; H -2.78 2.65 1.36; H 2.47 3.39 -1.11; H -0.37 4.28 0.92; C 2.76 3.11 1.80; C 4.25 1.54 -0.30; H 2.11 3.97 1.67; Si 4.32 3.06 0.75", "rates": {"25 °C": {"log10_prefactor_per_s": 12.3, "log10_rate_once_there_per_s": -13.2, "log10_rate_at_1_bar_per_s": -20.0, "its_range_over_the_methods": [-24.4, -19.2], "free_energy_of_reaction_eV": 0.38}, "400 °C": {"log10_prefactor_per_s": 11.8, "log10_rate_once_there_per_s": 0.5, "log10_rate_at_1_bar_per_s": -6.3, "its_range_over_the_methods": [-8.3, -5.9], "free_energy_of_reaction_eV": 0.97}, "900 °C": {"log10_prefactor_per_s": 11.6, "log10_rate_once_there_per_s": 5.2, "log10_rate_at_1_bar_per_s": -1.4, "its_range_over_the_methods": [-2.6, -1.2], "free_energy_of_reaction_eV": 1.71}}}}, {"cell": 5, "atoms_M_and_X": [22, 20], "chosen_for": "low products", "outcome": "The path has one saddle. The barrier counts from another minimum of the molecule's, which lies 0.17 eV under the path's start.", "over_the_free_gas_and_the_bare_film_eV": {"before the top": {"r²SCAN+rVV10": -0.11, "r²SCAN": 0.15, "rev-vdW-DF2": -0.02, "PBE0-D3(BJ)": -0.13}, "top": {"r²SCAN+rVV10": 3.24, "r²SCAN": 3.5, "rev-vdW-DF2": 3.25, "PBE0-D3(BJ)": 3.25}, "products": {"r²SCAN+rVV10": -0.38, "r²SCAN": -0.14, "rev-vdW-DF2": -0.27, "PBE0-D3(BJ)": -0.29}}, "barrier_eV": {"r²SCAN+rVV10": 3.35, "r²SCAN": 3.35, "rev-vdW-DF2": 3.27, "PBE0-D3(BJ)": 3.38}, "r²SCAN+rVV10": {"zero-point_energies_to_add_eV": {"before the top": 0.12, "top": -0.04, "products": 0.01}, "top's_imaginary_wavenumber_with_the_rest_of_the_film_held_per_cm": 1372, "bare_film": {"M's_neighbours_Å": "H 1.49, C 1.83, C 1.91, Si 2.39", "X's_neighbours_Å": "C 1.86, C 1.88, Si 2.28, Si 2.39", "angles_at_X_from_M_degrees": [95, 115, 130], "distances_Å": {"M–X": 2.39}, "Bader_charges": {"M": 2.0, "X": 1.65}, "gap_at_Γ_eV": {"r²SCAN+rVV10": 2.84, "PBE0-D3(BJ)": 4.35}}, "before the top": {"distances_Å": {"M–X": 2.38, "M–Y": 4.45, "Y–H": 1.02, "X–H": 4.92}, "Bader_charges": {"M": 1.99, "X": 1.61, "Y": -1.24, "H": 0.42}, "Y's_neighbours_Å": "H 1.02, H 1.02, H 1.02", "other_bonds_changed": {"made": {"Si–N(Y)": 1}}, "gap_at_Γ_eV": {"r²SCAN+rVV10": 2.88, "PBE0-D3(BJ)": 4.38}}, "top": {"distances_Å": {"M–X": 2.64, "M–Y": 1.87, "Y–H": 1.49, "X–H": 1.96}, "Bader_charges": {"M": 2.67, "X": 1.43, "Y": -1.38, "H": -0.19}, "other_bonds_changed": {"made": {"Si(M)–H(H)": 1}}, "gap_at_Γ_eV": {"r²SCAN+rVV10": 2.81, "PBE0-D3(BJ)": 4.31}}, "products": {"distances_Å": {"M–X": 3.41, "M–Y": 1.71, "Y–H": 3.04, "X–H": 1.48}, "Bader_charges": {"M": 2.87, "X": 2.17, "Y": -1.62, "H": -0.66}, "Y's_neighbours_Å": "H 1.01, H 1.01, Si 1.71", "gap_at_Γ_eV": {"r²SCAN+rVV10": 2.85, "PBE0-D3(BJ)": 4.36}}, "atoms_about_M_at_the_top_Å": "Si(M) 0.00 0.00 0.00; H 0.05 1.29 0.81; H(H) -1.68 0.16 0.01; C 0.07 -1.07 -1.49; N(Y) -1.12 1.15 -0.96; C 1.62 -0.58 0.85; H -0.87 -0.93 -2.04; H -1.31 2.10 -0.63; H -1.49 0.99 -1.89; Si(X) -1.91 -1.52 0.99; Si 1.64 0.97 1.92; H -0.50 0.14 2.79; Si 1.33 -0.28 -2.60; H 0.70 2.86 -1.20; H -3.06 1.07 -0.62; C -1.81 -2.76 -0.38; H -2.35 -2.40 -1.27; Si -1.20 -2.98 2.67; C -3.71 -1.25 1.47; H -3.90 -0.28 1.93; H -2.26 -3.73 -0.13; C -4.13 1.20 -0.72; H -2.28 1.97 -3.30; H -4.56 0.46 -0.06; H -4.34 -1.36 0.59; H -4.00 -2.03 2.19", "rates": {"25 °C": {"log10_prefactor_per_s": 15.2, "log10_rate_once_there_per_s": -41.4, "log10_rate_at_1_bar_per_s": -49.1, "its_range_over_the_methods": [-53.5, -49.1], "free_energy_of_reaction_eV": 0.08}, "400 °C": {"log10_prefactor_per_s": 13.7, "log10_rate_once_there_per_s": -11.3, "log10_rate_at_1_bar_per_s": -19.1, "its_range_over_the_methods": [-21.0, -19.1], "free_energy_of_reaction_eV": 0.68}, "900 °C": {"log10_prefactor_per_s": 13.3, "log10_rate_once_there_per_s": -1.1, "log10_rate_at_1_bar_per_s": -8.7, "its_range_over_the_methods": [-9.8, -8.7], "free_energy_of_reaction_eV": 1.42}}}}, {"cell": 5, "atoms_M_and_X": [24, 5], "chosen_for": "being typical", "outcome": "The path has one saddle.", "over_the_free_gas_and_the_bare_film_eV": {"before the top": {"r²SCAN+rVV10": -0.08, "r²SCAN": 0.16, "rev-vdW-DF2": 0.02, "PBE0-D3(BJ)": -0.1}, "top": {"r²SCAN+rVV10": 2.9, "r²SCAN": 3.16, "rev-vdW-DF2": 2.86, "PBE0-D3(BJ)": 2.95}, "products": {"r²SCAN+rVV10": 0.93, "r²SCAN": 1.17, "rev-vdW-DF2": 1.07, "PBE0-D3(BJ)": 0.94}}, "barrier_eV": {"r²SCAN+rVV10": 2.99, "r²SCAN": 3.0, "rev-vdW-DF2": 2.83, "PBE0-D3(BJ)": 3.05}, "r²SCAN+rVV10": {"zero-point_energies_to_add_eV": {"before the top": 0.07, "top": -0.06, "products": 0.02}, "top's_imaginary_wavenumber_with_the_rest_of_the_film_held_per_cm": 1163, "bare_film": {"M's_neighbours_Å": "H 1.49, C 1.86, C 1.86, Si 2.31", "X's_neighbours_Å": "C 1.88, C 1.88, Si 2.29, Si 2.31", "angles_at_X_from_M_degrees": [103, 113, 114], "distances_Å": {"M–X": 2.31}, "Bader_charges": {"M": 2.11, "X": 1.54}, "gap_at_Γ_eV": {"r²SCAN+rVV10": 2.84, "PBE0-D3(BJ)": 4.35}}, "before the top": {"distances_Å": {"M–X": 2.31, "M–Y": 3.36, "Y–H": 1.02, "X–H": 3.98}, "Bader_charges": {"M": 1.93, "X": 1.7, "Y": -1.2, "H": 0.39}, "Y's_neighbours_Å": "H 1.02, H 1.02, H 1.02", "gap_at_Γ_eV": {"r²SCAN+rVV10": 2.81, "PBE0-D3(BJ)": 4.32}}, "top": {"distances_Å": {"M–X": 2.62, "M–Y": 1.91, "Y–H": 1.52, "X–H": 1.8}, "Bader_charges": {"M": 2.74, "X": 1.62, "Y": -1.37, "H": -0.45}, "other_bonds_changed": {"made": {"Si(M)–H(H)": 1}}, "gap_at_Γ_eV": {"r²SCAN+rVV10": 2.69, "PBE0-D3(BJ)": 4.16}}, "products": {"distances_Å": {"M–X": 3.41, "M–Y": 1.7, "Y–H": 2.72, "X–H": 1.46}, "Bader_charges": {"M": 2.86, "X": 2.09, "Y": -1.61, "H": -0.68}, "Y's_neighbours_Å": "H 1.01, H 1.01, Si 1.70", "gap_at_Γ_eV": {"r²SCAN+rVV10": 2.79, "PBE0-D3(BJ)": 4.31}}, "atoms_about_M_at_the_top_Å": "Si(M) 0.00 0.00 0.00; H -0.73 -0.68 1.09; H(H) 0.20 1.55 0.45; C -0.20 0.17 -1.84; N(Y) -1.30 1.36 0.29; C 1.34 -1.43 -0.03; H -0.65 -0.80 -2.12; H -0.95 0.91 -2.11; H -1.63 1.53 1.24; H 1.94 -1.38 -0.95; Si(X) 2.00 1.65 0.38; H -1.57 2.14 -0.31; H 0.37 -0.07 2.86; Si 0.30 -2.97 -0.23; H -2.89 -0.77 -0.66; H 2.52 0.08 -1.82; H 1.25 1.59 2.75; H -0.56 3.43 1.01; C 2.20 1.80 2.24; C 1.87 3.29 -0.53; Si 4.12 0.79 0.11; Si 0.60 4.25 0.61; H -3.53 1.62 2.03", "rates": {"25 °C": {"log10_prefactor_per_s": 14.2, "log10_rate_once_there_per_s": -36.2, "log10_rate_at_1_bar_per_s": -43.0, "its_range_over_the_methods": [-47.3, -42.2], "free_energy_of_reaction_eV": 1.41}, "400 °C": {"log10_prefactor_per_s": 12.9, "log10_rate_once_there_per_s": -9.4, "log10_rate_at_1_bar_per_s": -16.2, "its_range_over_the_methods": [-18.2, -15.9], "free_energy_of_reaction_eV": 2.01}, "900 °C": {"log10_prefactor_per_s": 12.5, "log10_rate_once_there_per_s": -0.3, "log10_rate_at_1_bar_per_s": -6.9, "its_range_over_the_methods": [-8.0, -6.7], "free_energy_of_reaction_eV": 2.75}}}}], "run_times": ["r²SCAN+rVV10 relaxation of the film alone, in VASP, 5 runs (144 atoms): 176 to 213 s each on 16 vCPUs (AMD EPYC, Intel Xeon).", "a search for the reaction's paths with the learned potential PET-MAD and D3(BJ), 5 runs (148 atoms): 1,911 to 5,206 s each on 8 vCPUs (AMD EPYC).", "r²SCAN+rVV10 search for the saddle and its two sides, in VASP, with the learned potential PET-MAD choosing the steps, 6 runs (148 atoms): 1,335 to 3,318 s each on 16 vCPUs (AMD EPYC, Intel Xeon).", "r²SCAN+rVV10 relaxation of the products, in VASP, with the learned potential PET-MAD choosing the steps, 6 runs (148 atoms): 194 to 354 s each on 16 vCPUs (AMD EPYC, Intel Xeon).", "single points in r²SCAN+rVV10, then rev-vdW-DF2, then r²SCAN, then PBE0-D3(BJ), in VASP, 22 runs (4 to 148 atoms): 165 to 1,174 s each on 16 vCPUs (AMD EPYC, Intel Xeon).", "r²SCAN+rVV10 vibrations of the reacting atoms, by finite differences, in VASP, 24 runs (144 to 148 atoms): 486 to 2,695 s each on 16 vCPUs (AMD EPYC, Intel Xeon).", "r²SCAN+rVV10 single points with no spin, opposed spins and as a triplet, in VASP, 12 runs (148 atoms): 359 to 1,280 s each on 16 vCPUs (AMD EPYC, Intel Xeon).", "r²SCAN+rVV10 relaxation of the film once the gas is taken out, in VASP, with the learned potential PET-MAD choosing the steps, 6 runs (144 atoms): 169 to 748 s each on 16 vCPUs (AMD EPYC, Intel Xeon).", "r²SCAN+rVV10 relaxation and vibrations of the free gas, in VASP (4 atoms): 650 s on 16 vCPUs (Intel Xeon)."]}